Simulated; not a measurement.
{"kind": "a ferroelectric domain wall's energy and its barrier to moving", "material": "LiTaO₃", "phase": "the lithium niobate structure (R3c, on hexagonal axes), whose non-polar parent is R-3c", "condition": "a bulk crystal strained across its polar axis, by −1% in both directions, with c relaxed, as in a film", "wall": "180° wall on (11-20), the Y wall", "method": "Plane-wave PAW DFT at 0 K, with no applied field and no zero-point energy, in our DFT code, whose builds are named with the runs below. The main method is r²SCAN+rVV10, on whose forces the structures were relaxed. The periodic cell has 110 sites and two walls, and is 28 Å long. Its first two vectors are the single domain's, and its third was free, under that domain's own stress, so that the energies are enthalpies. The two domains were joined at a plane and relaxed, from 2 starts. The learned potential PET-MAD then relaxed 15 shaken or shifted copies of one wall, and DFT tried 1 of the other forms that it found. The step is a climbing elastic band of 15 images, on which one wall moves by 2.53 Å to its next like place, everywhere at once. PET-MAD relaxed 2 starting paths, and DFT 1 of them, with steps that the potential proposed. Since the path can have several humps, each method's barrier is its highest single point among the images that lie over 60% of the way up its band, or up the main method's, less any that ties with the top. LDA and HSE06 may have a lower path of their own, or a higher point between two images. All that was done again in r²SCAN and PBEsol, each from its own relaxed crystal. The values in LDA and HSE06 are single points on the main method's structures, stretched to each one's own lattice, which tend to agree better than separate relaxations would. Our DFT code's energies are on a 4×4×1 k-mesh through Γ, where the relaxations and the images of the band had a coarser, shifted 2×4×1, on which a barrier and its field can be a tenth higher, at a cutoff of 540 eV (510 in HSE06). Its search for lower electronic states was on for each of those points, which were closed shells, without spin. A real wall moves far more easily, by small nuclei and with the help of heat.", "numerical_checks": "In a few early wurtzites and PbTiO₃, VASP's wall energies and barriers on the same structures lay within 3% of these. In 19 walls a search three times as wide changed no energy by over 0.1%, and lowered no barrier by over 3.4 mJ/m² (7%). In short cells of 17 wurtzites and PbTiO₃ the RPA's wall energies lay 3 to 14% over r²SCAN's, and its barriers within 9%. In AgI, CuI and CuBr its energies were 25 to 290% higher, and its barriers up to 41%. In nine fluorites its energies lay within 3%, but for the Pbca wall's, which were about 10 mJ/m² (35 to 71%) lower, and its barriers were up to 54% higher. In longer cells GaN's values moved by under 1%, and the energy and barrier of PbTiO₃'s 90° wall by 1.5 and 11%.", "series": ["The 180° wall on (11-20), the Y wall, in bulk LiTaO₃ that is strained across its polar axis, changing the biaxial strain"], "lab_check": "No measured barrier or binding energy was found, nor any directly measured wall energy, so those are unchecked. The main method met all three marks on walls' structure, which were set beforehand. Across LiNbO₃'s Y wall Nb's shift changes by 55.5 pm, against an imaged 55 (1% more), and goes from −90% to +90% in 4.8 Å, against 2.6 to 5.2 (arXiv:1807.06525). The Y wall is 11% lower than the X wall, and is the one that real domains favour (as quoted in arXiv:1611.02059).", "wall_energy_mJ_per_m2": {"r²SCAN+rVV10": 90.4, "r²SCAN": 87.9, "PBEsol": 74.2, "LDA": 70.1, "HSE06": 79.7}, "barrier_to_one_step_mJ_per_m2": {"r²SCAN+rVV10": 33.5, "r²SCAN": 29.6, "PBEsol": 27.2, "LDA": 33.3, "HSE06": 24.4}, "agreement": "The methods agree on the sign of the wall's energy, and span 22% of the largest value. The methods agree on the sign of the barrier, and span 27% of the largest value.", "frame": "The wall lies in the xy plane, with the domain A above it and B below, and a step moves it upwards, so that B grows. From the non-polar parent, A's cations are shifted against its anions towards +x, and B's towards −x, and at a 90° wall both towards +z as well. A row is a line of atoms along x.", "in_r²SCAN+rVV10": {"single_domain": {"lattice_Å": {"a": 5.065, "c": 13.852}, "tensile_stress_GPa": {"a": -2.6, "c": 0.0}, "change_of_polarisation_as_the_wall_passes_by_Berry_phases_µC_per_cm2": 126.5}, "expansion_across_the_wall_pm": 1, "offset_of_A's_Ta_lattice_from_B's_along_x_and_y_pm": [18, 0], "width_2ξ_of_a_tanh_profile_Å": 2.8, "largest_polar_shift_along_y_in_the_wall_Å": 0.03, "rows_across_the_wall": {"columns": "element, height above the wall (Å), shift along x (Å) from the middle of its 6 oxygens, or for Li of the triangle that it passes through", "rows": ["Ta -6.3 -0.196", "Li -6.3 -0.689", "Ta -3.8 -0.186", "Li -3.8 -0.669", "Ta -1.3 -0.115", "Li -1.3 -0.600", "Ta 1.3 0.115", "Li 1.3 0.600", "Ta 3.8 0.188", "Li 3.8 0.671", "Ta 6.3 0.199", "Li 6.3 0.687"]}, "bonds_and_charges": {"about": "An ion's neighbours are the counter-ions within 1.27 times the mean of its three shortest bonds.", "in_a_domain": {"Li": {"ions_by_number_of_neighbours": {"6": 2}, "shortest_mean_longest_bond_Å": [1.992, 2.122, 2.255], "least_and_most_Bader_charge": [0.9, 0.9]}, "Ta": {"ions_by_number_of_neighbours": {"6": 2}, "shortest_mean_longest_bond_Å": [1.905, 1.987, 2.069], "least_and_most_Bader_charge": [3.04, 3.04]}, "O": {"least_and_most_Bader_charge": [-1.32, -1.32]}}, "within_2.9_Å_of_the_wall": {"O": {"least_and_most_Bader_charge": [-1.36, -1.28]}, "Li": {"ions_by_number_of_neighbours": {"6": 4}, "shortest_mean_longest_bond_Å": [1.966, 2.136, 2.402], "least_and_most_Bader_charge": [0.9, 0.9]}, "Ta": {"ions_by_number_of_neighbours": {"6": 4}, "shortest_mean_longest_bond_Å": [1.923, 1.98, 2.05], "least_and_most_Bader_charge": [3.06, 3.06]}}, "the_same_at_the_top_of_the_step": {"O": {"least_and_most_Bader_charge": [-1.35, -1.28]}, "Li": {"ions_by_number_of_neighbours": {"3": 1, "6": 3}, "shortest_mean_longest_bond_Å": [1.902, 2.102, 2.414], "least_and_most_Bader_charge": [0.9, 0.9]}, "Ta": {"ions_by_number_of_neighbours": {"6": 4}, "shortest_mean_longest_bond_Å": [1.917, 1.98, 2.064], "least_and_most_Bader_charge": [3.05, 3.07]}}}, "step": {"wall's_area_in_the_cell_Å2": 40.5, "images'_energies_meV": [0, 11, 35, 62, 82, 90, 88, 80, 76, 82, 89, 90, 79, 59, 34, 10, 0], "share_of_the_step's_dipole_by_formal_charges": [0.0, 0.06, 0.11, 0.18, 0.24, 0.3, 0.36, 0.43, 0.51, 0.58, 0.65, 0.7, 0.77, 0.83, 0.88, 0.94, 1.0], "furthest_move": "Li, by 1.14 Å", "field_that_would_tilt_every_image_below_the_start_to_first_order_MV_per_cm": 4.3}}, "in_r²SCAN": {"lattice_Å": {"a": 5.086, "c": 13.886}, "tensile_stress_GPa": {"a": -2.5, "c": 0.0}, "change_of_polarisation_as_the_wall_passes_by_Berry_phases_µC_per_cm2": 126.3, "width_2ξ_Å": 2.8}, "in_PBEsol": {"lattice_Å": {"a": 5.087, "c": 13.858}, "tensile_stress_GPa": {"a": -2.4, "c": 0.0}, "change_of_polarisation_as_the_wall_passes_by_Berry_phases_µC_per_cm2": 122.2, "width_2ξ_Å": 2.8}, "band_edges": {"about": "On the k-mesh, with the potentials lined up in the middles of the domains.", "r²SCAN+rVV10": {"gap_of_a_single_domain_eV": 4.441, "gap_of_the_cell_with_walls_eV": 4.094, "shifts_of_its_valence_and_conduction_edges_eV": [0.05, -0.29]}, "HSE06": {"gap_of_a_single_domain_eV": 5.487, "gap_of_the_cell_with_walls_eV": 5.131, "shifts_of_its_valence_and_conduction_edges_eV": [0.06, -0.3]}}, "structure_in_r²SCAN+rVV10": {"about": "The atoms within 5.5 Å of the plane where the domains were joined, in Å.", "cell": [[13.852, 0.0, 0.0], [-4.617, 2.924, 0.0], [4.617, 1.462, 27.88]], "atoms": ["O 3.366 1.578 -5.436", "O -1.249 1.265 -5.367", "O 1.064 -0.204 -4.794", "O 5.679 0.112 -4.688", "O 10.292 -0.124 -4.470", "Li 7.321 1.402 -3.802", "Li 0.382 1.383 -3.804", "Ta 4.333 1.380 -3.804", "Ta -2.596 1.381 -3.806", "O 3.362 -0.118 -3.142", "O 12.599 0.125 -2.917", "O 3.360 2.715 -2.814", "O 5.661 1.272 -2.236", "O 10.268 1.593 -2.184", "O 1.048 1.356 -1.931", "Li 2.680 -0.036 -1.296", "Li 9.624 -0.039 -1.292", "Ta -0.256 -0.034 -1.262", "Ta 6.674 -0.046 -1.269", "O 7.970 1.362 -0.625", "O 3.256 1.566 -0.312", "O -1.368 1.258 -0.343", "O -3.658 2.685 0.313", "O 5.584 0.070 0.343", "O 5.481 2.891 0.626", "Li 8.442 1.366 1.292", "Li 1.537 1.364 1.296", "Ta 4.472 1.362 1.262", "Ta 11.394 1.374 1.269", "O -1.450 2.896 1.933", "O 12.408 0.056 2.238", "O 3.181 2.660 2.184", "O 5.467 1.203 2.917", "O 10.092 1.535 2.817", "O 0.853 1.444 3.143", "Li -0.780 2.872 3.806", "Li 6.129 2.847 3.803", "Ta 9.119 2.870 3.804", "Ta 2.194 2.871 3.807", "O 7.773 1.453 4.470", "O 3.148 1.532 4.792", "O 12.392 1.216 4.692", "O 10.081 2.673 5.442", "O 0.844 2.989 5.364"]}, "run_times": ["r²SCAN+rVV10 relaxation of the unit cell in our DFT code, with starts or steps proposed by the learned potential PET-MAD, and its Berry phases, 2 runs (10 atoms): 64 to 72 s each on 8 vCPUs (AMD EPYC).", "r²SCAN+rVV10 relaxations and elastic bands of a clean wall in our DFT code, with starts or steps proposed by the learned potential PET-MAD (110 atoms): 843 s on 16 vCPUs (AMD EPYC).", "r²SCAN+rVV10 elastic band in our DFT code, repeated with more images, with starts or steps proposed by the learned potential PET-MAD (110 atoms): 889 s on 16 vCPUs (AMD EPYC).", "r²SCAN+rVV10 single points in our DFT code, with a search for lower electronic states (110 atoms): 9,116 s on 16 vCPUs (Intel Xeon).", "LDA relaxation of the unit cell in our DFT code, with starts or steps proposed by the learned potential PET-MAD, and its Berry phases, 2 runs (10 atoms): 52 to 66 s each on 8 vCPUs (AMD EPYC).", "LDA single points in our DFT code, with a search for lower electronic states (110 atoms): 767 s on 16 vCPUs (Intel Xeon).", "HSE06 relaxation of the unit cell in our DFT code, with starts or steps proposed by the learned potential PET-MAD, 2 runs (10 atoms): 95 to 133 s each on 8 vCPUs (AMD EPYC).", "HSE06 single points in our DFT code, with a search for lower electronic states (110 atoms): 290 s on one H100.", "r²SCAN relaxation of the unit cell in our DFT code, with starts or steps proposed by the learned potential PET-MAD, and its Berry phases, 2 runs (10 atoms): 80 to 107 s each on 8 vCPUs (AMD EPYC).", "r²SCAN relaxations and elastic bands of a clean wall in our DFT code, with starts or steps proposed by the learned potential PET-MAD (110 atoms): 994 s on 16 vCPUs (AMD EPYC).", "r²SCAN elastic band in our DFT code, repeated with more images, with starts or steps proposed by the learned potential PET-MAD (110 atoms): 900 s on 16 vCPUs (AMD EPYC).", "r²SCAN single points in our DFT code, with a search for lower electronic states (110 atoms): 2,107 s on 16 vCPUs (AMD EPYC).", "PBEsol relaxation of the unit cell in our DFT code, with starts or steps proposed by the learned potential PET-MAD, and its Berry phases, 2 runs (10 atoms): 60 to 66 s each on 8 vCPUs (AMD EPYC).", "PBEsol relaxations and elastic bands of a clean wall in our DFT code, with starts or steps proposed by the learned potential PET-MAD (110 atoms): 699 s on 16 vCPUs (AMD EPYC).", "PBEsol elastic band in our DFT code, repeated with more images, with starts or steps proposed by the learned potential PET-MAD (110 atoms): 832 s on 16 vCPUs (Intel Xeon).", "PBEsol single points in our DFT code, with a search for lower electronic states (110 atoms): 1,526 s on 16 vCPUs (Intel Xeon)."]}